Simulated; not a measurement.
{"formula": "SrAl2Ge2", "space_group": "P-3m1", "property": "core-level shift in X-ray photoemission", "of": {"line": "Al 2p", "reference": "aluminium, in space group 225"}, "method": {"name": "r²SCAN without spin–orbit coupling, with a core electron lifted to the Fermi level on one atom in a supercell of 45 atoms, and the valence electrons relaxed (ΔSCF). Our own script subtracts the reference crystal's result", "program": "VASP 6.6.1", "known_error": "In our tests on 43 lines of metals it missed the measured shifts by 0.3 eV on average, and Pd's and Pt's in intermetallics were about 0.6 too high."}, "notes": ["A positive shift is a higher binding energy than the reference's. The initial-state part is from the level's depth in the ground state, and the screening part is positive where the hole is screened less well than in the reference. Satellites, vibrations and surfaces are left out.", "The level's depth is from the crystal's own cell, and the screening part from two runs of the supercell with the same settings, with the hole and without. There the hole's atom is a species of its own, and the others may have softer PAW files.", "The reference was calculated at its measured structure."], "caution": "The crystal's structure or ground state is in some doubt; see the notes after the results.", "values": {"binding_energy_from_the_fermi_level_eV": 73.23, "binding_energy_shift_eV": 0.53, "initial_state_part_eV": 0.34, "screening_part_eV": 0.2, "counted_from": "the Fermi level", "reference_counted_from": "the Fermi level"}, "structure": {"cell": {"a": 4.226, "c": 7.472}, "sites": [["Sr", "1a", 0, 0, 0], ["Al", "2d", "1/3", "2/3", 0.3762], ["Ge", "2d", "1/3", "2/3", 0.7265]], "relaxed_in": "r²SCAN", "starting_structure": "a calculated one from the Materials Project"}, "ground_state": {"method": "r²SCAN", "program": "our DFT code", "energy_above_hull_meV_per_atom": 0, "magnetic_order": "none"}, "notes_on_the_results": {"notes": ["The remaining notes are on the crystal's structure and ground state.", "Learned potentials relaxed some other structures of this formula and put them higher, and DFT didn't calculate them, so one may still be lower.", "The ground state's bands, in r²SCAN, touch or overlap only slightly, and that functional can close a real gap."]}, "run_times": {"this_property": ["VASP, r²SCAN ground state with its core levels, 2 runs: 12 s (1 atom, 23×23×23 k-mesh) and 97 s (5 atoms, 972 k-points) on 16 vCPUs (AMD EPYC).", "VASP, r²SCAN ΔSCF core-level binding energy from a ground state and a core-hole run, 2 runs: 77 s (27 atoms, 4×4×4 k-mesh) and 3.0 min (45 atoms, 3×3×3 k-mesh) on 16 vCPUs.", "Together these used 98 vCPU-minutes.", "Its runs, timed or not, include those on its reference."]}}